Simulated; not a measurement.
{"material": "amorphous SiO₂/largely crystalline HfO₂ with an oxide layer of 75% Lu and 25% Ba", "family": "dipole layers between amorphous silica and largely crystalline hafnia", "design": {"dopant": "Lu", "codopant": "Ba", "share": 25}, "added_cations_1e14_per_cm2": {"Ba": 1.81, "Lu": 5.44}, "method": "Learned potentials made this structure. NEP89 quenched the two films, and PET-MAD relaxed them, and then, with every mass set to 25 u, melted the middle of the stack at 5000 K, held it at 3200 K for 4.5 ps, cooled it to 1400 K in 9 ps and then to 100 K, and relaxed it. r²SCAN at 500 eV (PAW, Γ point, dipole correction) then relaxed it for up to 12 steps, towards 0.12 eV/Å. Atoms tagged 0 stayed where the potentials put them, and those tagged 2 moved as one body. The undoped stacks' and crystalline oxides' values were calculated beforehand in the DFT code, with the same PAW files. A threshold shift is the vacuum step of a blank, which is the same stack with a layer of HfO₂, less this stack's.", "check_against_measurements": "This method missed its check: for six elements, differences between mean shifts were 0.32 V off, where 0.25 was allowed and predicting no change gives 0.44. That supports a large change's direction, and not its size. The other quantities are unchecked. No measured shift was compared for Ba. No measured shift was compared for Lu.", "limits": "There is no silicon channel, gate metal or fixed charge, and the layer was put at the interface by hand. The potentials have no explicit long-range electrostatics. PET-MAD's energies favour large dipoles more than r²SCAN's do, so it probably exaggerates differences between layers. The slab's free faces can set its gap. The melt's height is fixed by an assumed volume for each oxide, which the added thickness mostly repeats.", "note": "This is one small glass. Its step scatters from glass to glass by 0.6 to 1.2 V, depending on the layer, so only the mean of many is a prediction. A state's shares are as the DFT code divides it among the atoms, and another division would give other shares.", "zero_of_the_shifts": "The blank only adds HfO₂ to HfO₂, which should shift nothing, yet its vacuum step lies 0.26 ± 0.05 V from that of the stack with no layer, for an unknown cause. So the zero of these shifts is unsure by about that much, and those from the blank were mostly more negative than the measured ones.", "threshold_shift_of_all_cells_V": {"mean": -0.548, "standard_error": 0.073, "cells": 128, "mean_from_the_stack_with_no_layer": -0.284}, "r2SCAN": {"vacuum_step_hafnia_less_silica_eV": -0.457, "slab_gap_eV": 4.069, "highest_filled_state_shares": {"O": 0.84, "Si": 0.01, "Hf": 0.0, "Lu": 0.14, "Ba": 0.01}, "lowest_empty_state_shares": {"O": 0.5, "Si": 0.03, "Hf": 0.4, "Lu": 0.04, "Ba": 0.02}, "threshold_shift_V": -1.22, "largest_force_left_eV_per_angstrom": 0.086, "dopants": {"Ba": {"effective_coordination_number": 6.09, "oxygen_bond_angstrom": 2.787, "share_of_its_oxygens_on_Si": 0.46, "share_of_its_oxygens_on_Hf": 0.46}, "Lu": {"effective_coordination_number": 5.16, "oxygen_bond_angstrom": 2.201, "share_of_its_oxygens_on_Si": 0.52, "share_of_its_oxygens_on_Hf": 0.52}}, "Si_O_Si_bridges": 41, "oxygens_on_one_Si": 14, "O_O_bonds": 0}, "structure_from_the_learned_potentials": {"cell_angstrom": [10.5, 10.5, 29.0], "elements": "O O O O Si O O Si Si Si O O Si O O O O Si Si O O O O O Si Si O Si O O O O O Si Si Si O Si Si Si Si O O O O O O Si O O O O O O O O O O Si Si Si O O Si O O Si O O O Si O O O Hf O O Hf O O O Hf O O Hf O Hf Hf O O O O Hf Hf Hf O O O Hf Hf O O O O O O O Hf Hf Hf Hf O O Hf Hf O O O O Hf O O Hf Hf O Hf O Hf O O O Hf O O O O O O Hf O O O O O Lu O O Lu Ba O O O Lu Ba O O O O Lu Lu O O Lu", "tags": "0100101111100111011011101001101010000000011100100110101000010000011011102121121212222122211211122112222222111111122211111211211212121212222212111111111111111111111", "positions_angstrom": [[6.782, 2.084, 7.334], [9.12, 8.389, 10.53], [2.41, 1.189, 8.131], [6.141, 0.869, 5.094], [0.841, 6.236, 12.086], [6.708, 7.78, 6.363], [2.478, 0.831, 13.648], [10.403, 2.031, 10.834], [10.288, 5.013, 9.617], [3.482, 0.187, 14.772], [1.705, 3.423, 15.225], [4.824, 8.987, 5.215], [7.979, 6.825, 6.781], [5.386, 2.272, 11.754], [4.632, 6.199, 9.66], [0.871, 5.86, 10.478], [10.348, 5.186, 8.016], [2.414, 0.51, 9.594], [8.34, 7.204, 9.702], [9.706, 1.882, 7.737], [1.377, 1.265, 10.607], [8.75, 7.468, 15.567], [8.856, 5.69, 9.994], [5.014, 4.557, 7.531], [5.248, 0.792, 11.069], [10.426, 5.354, 6.401], [1.465, 5.712, 5.949], [4.627, 3.688, 11.467], [2.043, 9.444, 9.265], [2.702, 5.34, 8.227], [10.39, 3.453, 10.05], [10.083, 3.88, 5.844], [10.191, 2.211, 12.403], [9.359, 0.531, 8.571], [7.016, 2.098, 5.721], [4.957, 0.007, 5.822], [5.346, 5.989, 5.273], [6.513, 0.741, 8.191], [1.21, 9.049, 7.855], [5.143, 7.518, 5.882], [9.977, 2.309, 6.19], [6.855, 7.176, 10.341], [0.01, 9.426, 12.771], [3.501, 3.834, 12.576], [9.336, 6.486, 5.905], [7.905, 10.429, 8.21], [3.686, 0.374, 10.619], [2.366, 6.455, 7.1], [0.948, 1.643, 5.855], [5.775, 10.257, 12.119], [6.041, 0.996, 9.683], [7.331, 5.355, 6.97], [1.965, 7.368, 12.398], [8.602, 1.874, 5.381], [4.056, 3.669, 9.91], [1.222, 7.476, 7.645], [6.362, 3.542, 5.321], [3.753, 7.246, 6.746], [2.174, 0.802, 6.535], [5.573, 6.393, 10.972], [5.979, 4.816, 6.251], [10.334, 9.829, 8.13], [5.356, 10.391, 7.42], [4.13, 4.898, 8.848], [1.809, 9.721, 6.507], [9.876, 6.884, 12.476], [1.19, 10.107, 16.645], [3.577, 0.885, 5.715], [9.372, 0.99, 10.122], [4.968, 7.213, 12.188], [9.376, 8.393, 12.148], [8.545, 7.534, 8.1], [7.585, 5.62, 22.079], [6.0, 6.666, 15.079], [2.333, 6.739, 22.376], [1.188, 5.984, 16.561], [6.761, 6.39, 17.626], [9.335, 1.487, 22.377], [6.003, 6.863, 20.18], [7.583, 8.146, 21.887], [9.258, 7.035, 20.203], [4.083, 4.155, 23.476], [4.075, 2.898, 21.893], [5.834, 8.111, 23.839], [2.333, 1.49, 22.377], [1.071, 4.96, 12.997], [5.835, 6.737, 22.371], [4.083, 9.404, 23.474], [2.336, 5.305, 23.906], [9.314, 1.446, 20.142], [4.832, 1.006, 15.159], [0.58, 8.145, 21.89], [10.143, 7.262, 17.015], [6.093, 0.39, 16.692], [3.959, 1.161, 19.618], [5.837, 5.303, 23.899], [0.582, 2.896, 21.895], [2.161, 1.834, 20.164], [7.577, 2.546, 19.789], [5.835, 1.488, 22.376], [9.334, 2.86, 23.847], [2.331, 8.112, 23.845], [5.834, 0.052, 23.902], [2.335, 0.054, 23.903], [4.083, 0.373, 22.084], [7.583, 2.895, 21.892], [8.962, 4.123, 19.867], [4.349, 8.002, 19.754], [5.35, 3.659, 17.525], [7.8, 5.832, 19.376], [10.462, 8.678, 19.699], [6.466, 4.158, 19.115], [8.091, 8.774, 13.074], [0.584, 9.401, 23.474], [7.584, 9.4, 23.472], [9.335, 0.05, 23.904], [7.959, 0.424, 15.773], [7.315, 1.654, 17.985], [3.582, 9.802, 19.592], [0.366, 2.992, 19.736], [6.0, 9.228, 15.498], [7.584, 0.371, 22.085], [7.662, 5.637, 15.841], [2.399, 5.954, 18.27], [9.333, 8.109, 23.842], [5.601, 7.779, 16.799], [8.953, 4.31, 15.097], [7.586, 4.154, 23.472], [5.826, 1.549, 20.303], [9.333, 5.303, 23.901], [9.046, 5.604, 17.542], [0.584, 4.152, 23.478], [2.836, 6.759, 20.139], [5.833, 2.863, 23.844], [0.059, 0.538, 15.908], [0.584, 0.369, 22.084], [0.586, 5.618, 22.085], [2.333, 2.862, 23.849], [9.336, 6.736, 22.372], [4.075, 8.148, 21.89], [5.872, 9.386, 18.028], [4.083, 5.622, 22.084], [6.385, 3.951, 15.915], [3.885, 7.455, 17.785], [9.324, 9.462, 14.808], [1.321, 4.466, 18.925], [9.18, 8.843, 18.191], [1.638, 2.89, 13.303], [7.644, 2.499, 13.833], [0.684, 8.687, 15.945], [5.803, 4.841, 11.528], [10.29, 2.51, 17.88], [5.907, 8.621, 13.435], [3.187, 5.79, 14.369], [0.954, 7.494, 18.627], [4.619, 1.786, 17.814], [3.821, 4.802, 17.412], [3.687, 9.208, 14.026], [0.166, 4.019, 16.403], [2.19, 9.436, 12.451], [0.847, 10.195, 18.253], [2.714, 10.426, 16.222], [9.264, 0.689, 17.662]]}, "structure_after_r2SCAN": {"cell_angstrom": [10.5, 10.5, 29.0], "elements": "O O O O Si O O Si Si Si O O Si O O O O Si Si O O O O O Si Si O Si O O O O O Si Si Si O Si Si Si Si O O O O O O Si O O O O O O O O O O Si Si Si O O Si O O Si O O O Si O O O Hf O O Hf O O O Hf O O Hf O Hf Hf O O O O Hf Hf Hf O O O Hf Hf O O O O O O O Hf Hf Hf Hf O O Hf Hf O O O O Hf O O Hf Hf O Hf O Hf O O O Hf O O O O O O Hf O O O O O Lu O O Lu Ba O O O Lu Ba O O O O Lu Lu O O Lu", "tags": "0100101111100111011011101001101010000000011100100110101000010000011011102121121212222122211211122112222222111111122211111211211212121212222212111111111111111111111", "positions_angstrom": [[6.782, 2.084, 7.334], [9.259, 8.398, 10.418], [2.41, 1.189, 8.131], [6.141, 0.869, 5.094], [0.962, 6.264, 12.029], [6.708, 7.78, 6.363], [2.735, 0.906, 13.442], [10.448, 2.032, 10.822], [10.32, 5.015, 9.618], [3.757, 0.328, 14.578], [2.019, 3.568, 15.136], [4.824, 8.987, 5.215], [7.979, 6.825, 6.781], [5.4, 2.262, 11.75], [4.681, 6.202, 9.628], [0.936, 5.861, 10.423], [10.348, 5.186, 8.016], [2.43, 0.506, 9.581], [8.404, 7.208, 9.698], [9.706, 1.882, 7.737], [1.419, 1.303, 10.563], [9.035, 7.714, 15.292], [8.893, 5.69, 10.012], [5.014, 4.557, 7.531], [5.274, 0.812, 11.021], [10.426, 5.354, 6.401], [1.465, 5.712, 5.949], [4.709, 3.698, 11.426], [2.06, 9.441, 9.251], [2.702, 5.34, 8.227], [10.4, 3.454, 10.038], [10.083, 3.88, 5.844], [10.267, 2.226, 12.393], [9.359, 0.531, 8.571], [7.016, 2.098, 5.721], [4.957, 0.007, 5.822], [5.346, 5.989, 5.273], [6.513, 0.741, 8.191], [1.21, 9.049, 7.855], [5.143, 7.518, 5.882], [9.977, 2.309, 6.19], [6.924, 7.212, 10.346], [0.247, 9.509, 12.554], [3.608, 3.929, 12.533], [9.336, 6.486, 5.905], [7.905, 10.429, 8.21], [3.716, 0.361, 10.58], [2.366, 6.455, 7.1], [0.948, 1.643, 5.855], [5.86, 10.204, 11.936], [6.033, 1.108, 9.642], [7.331, 5.355, 6.97], [2.12, 7.371, 12.294], [8.602, 1.874, 5.381], [4.08, 3.663, 9.895], [1.222, 7.476, 7.645], [6.362, 3.542, 5.321], [3.753, 7.246, 6.746], [2.174, 0.802, 6.535], [5.643, 6.39, 10.927], [5.979, 4.816, 6.251], [10.334, 9.829, 8.13], [5.356, 10.391, 7.42], [4.13, 4.898, 8.848], [1.809, 9.721, 6.507], [10.02, 6.967, 12.404], [1.439, 10.397, 16.384], [3.577, 0.885, 5.715], [9.399, 0.994, 10.122], [5.044, 7.192, 12.155], [9.579, 8.478, 12.018], [8.545, 7.534, 8.1], [7.844, 5.966, 21.758], [6.262, 6.885, 14.837], [2.592, 7.085, 22.054], [1.496, 6.303, 16.266], [7.076, 6.714, 17.364], [9.594, 1.834, 22.056], [6.253, 7.189, 19.874], [7.842, 8.492, 21.566], [9.509, 7.369, 19.897], [4.342, 4.502, 23.154], [4.334, 3.245, 21.571], [6.092, 8.458, 23.517], [2.592, 1.837, 22.056], [1.16, 4.986, 12.932], [6.094, 7.084, 22.049], [4.341, 9.751, 23.152], [2.595, 5.651, 23.584], [9.572, 1.752, 19.847], [5.1, 1.174, 14.915], [0.839, 8.492, 21.568], [10.438, 7.557, 16.739], [6.347, 0.62, 16.468], [4.206, 1.477, 19.334], [6.095, 5.65, 23.578], [0.84, 3.243, 21.573], [2.419, 2.184, 19.849], [7.842, 2.865, 19.489], [6.093, 1.834, 22.054], [9.593, 3.207, 23.526], [2.59, 8.459, 23.524], [6.092, 0.398, 23.581], [2.593, 0.4, 23.582], [4.342, 0.72, 21.762], [7.842, 3.242, 21.57], [9.234, 4.436, 19.581], [4.616, 8.357, 19.432], [5.61, 3.915, 17.249], [8.063, 6.146, 19.112], [10.723, 9.004, 19.4], [6.74, 4.465, 18.805], [8.3, 8.952, 12.892], [0.842, 9.747, 23.153], [7.843, 9.747, 23.151], [9.593, 0.397, 23.582], [8.21, 0.727, 15.53], [7.548, 1.938, 17.704], [3.787, 10.135, 19.311], [0.622, 3.305, 19.434], [6.376, 9.454, 15.277], [7.843, 0.717, 21.764], [7.98, 5.901, 15.605], [2.674, 6.267, 17.998], [9.592, 8.456, 23.52], [5.855, 8.015, 16.537], [9.246, 4.548, 14.904], [7.844, 4.5, 23.151], [6.085, 1.882, 19.992], [9.591, 5.65, 23.58], [9.347, 5.898, 17.281], [0.843, 4.499, 23.157], [3.109, 7.077, 19.838], [6.091, 3.21, 23.522], [0.324, 0.829, 15.632], [0.843, 0.716, 21.763], [0.844, 5.964, 21.764], [2.591, 3.209, 23.528], [9.594, 7.083, 22.051], [4.334, 8.494, 21.568], [6.049, 9.617, 17.811], [4.342, 5.968, 21.763], [6.653, 4.224, 15.657], [4.116, 7.753, 17.486], [9.536, 9.739, 14.575], [1.554, 4.75, 18.54], [9.444, 9.143, 17.865], [1.787, 2.944, 13.256], [7.866, 2.758, 13.679], [0.947, 8.986, 15.658], [5.917, 4.822, 11.43], [10.513, 2.789, 17.609], [6.141, 8.639, 13.295], [3.432, 5.889, 14.265], [1.209, 7.781, 18.368], [4.871, 2.047, 17.518], [4.11, 5.096, 17.146], [3.954, 9.292, 13.95], [0.476, 4.329, 16.228], [2.445, 9.43, 12.348], [1.094, 10.483, 17.992], [2.985, 10.674, 16.03], [9.501, 0.979, 17.385]]}, "run_times": ["melt and quench of 2 cells with the learned potential PET-MAD, 64 runs (163 atoms): 1,997 to 6,034 s each on 4 vCPUs (AMD EPYC, Intel Xeon).", "r²SCAN relaxation, 128 runs (163 atoms): 150 to 2,032 s each on 16 vCPUs (AMD EPYC, Intel Xeon).", "HSE06 single point, 4 runs (163 atoms): 460 to 1,134 s each on 16 vCPUs (AMD EPYC, Intel Xeon)."]}